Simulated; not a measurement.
{"formula": "BaCaCdSe3", "space_group": "Cmcm", "property": "refractive index and optical absorption", "method": {"name": "r²SCAN+rVV10 by independent particles, moved to HSE06's gap, without excitons, local fields, phonons or spin–orbit coupling", "program": "dft", "known_error": "In our tests on 54 crystals with direct gaps over 1.2 eV, it missed the refractive index measured below the gap by 3% on average, while Abbe numbers were about a quarter too high, and absorption near the edge was often only half the measured."}, "notes": ["The onsets share the error of HSE06's gap. In our tests on 150 semiconductors to which it gave 1 to 4 eV, HSE06 missed the measured gap by 0.3 eV on average, and was up to about 1 eV too narrow in ionic ones.", "The remaining notes are on the crystal's structure and ground state.", "The gap in r²SCAN+rVV10 is typically 20 to 30% too narrow, by our tests."], "caution": "Some of these results are doubtful; see the notes after them.", "values": {"refractive_index_at_long_wavelengths": 2.38, "electronic_permittivity": 5.67, "refractive_index_at_589_nm": 2.53, "refractive_index_at_589_nm_by_polarisation": {"along a": 2.54, "along b": 2.53, "along c": 2.53}, "birefringence_at_long_wavelengths": 0.011, "birefringence_at_589_nm": 0.009, "abbe_number": null, "onset_of_direct_absorption_at_1_per_μm_eV": 2.8, "onset_above_band_gap_eV": 0.06, "onset_of_direct_absorption_at_10_per_μm_eV": 3.83, "direct_absorption_at_589_nm_per_μm": 0, "efficiency_of_an_ideal_solar_cell_0.5_μm_thick_by_direct_absorption_percent": 7.0}, "structure": {"cell": {"a": 4.349, "b": 14.299, "c": 10.944}, "sites": [["Ba", "4c", 0, 0.2478, 0.25], ["Ca", "4a", 0, 0, 0], ["Cd", "4c", 0, 0.5282, 0.25], ["Se", "4c", 0, 0.9198, 0.25], ["Se", "8f", 0, 0.3621, 0.5602]], "relaxed_in": "r²SCAN+rVV10", "starting_structure": "a calculated one from the Open Quantum Materials Database"}, "ground_state": {"method": "r²SCAN+rVV10", "program": "dft", "energy_above_hull_meV_per_atom": 40, "magnetic_order": "none"}, "notes_on_the_results": {"notes": ["Every transition is moved up by 0.42 eV, which makes the least direct gap 2.74 eV, as in HSE06. That is also its band gap.", "The transition across r²SCAN+rVV10's least direct gap, at Γ, is allowed: its Kane energy 2|p|²/m is 2.39 eV, as a mean over polarisations (0.00 along a, 0.00 along b and 7.2 along c). Another strong transition lies only 0.07 eV higher, and isn't counted.", "Some polarisation reaches 1 per μm at 2.77 eV, and at 2.90 eV all of them do, a spread of 0.14 eV. By axis, it is first reached at 2.79 eV along a, 2.90 eV along b and 2.77 eV along c.", "Up to 10 eV, the mean ε₂, smoothed by 0.1 eV, has a peak of 11 at 5.4 eV.", "The mean index rises by 0.1432 from 656 to 486 nm, for an Abbe number of 10.7, which doesn't count, since the crystal absorbs at or near those wavelengths.", "Sunlight (AM1.5G) offers 3.6 mA/cm² above the band gap of 2.74 eV, of which a film 500 nm thick on a mirror, with no reflection at its front, absorbs 3.1. With only the radiative loss of a perfect absorber with that gap, a film's efficiency would be 7.0%.", "Spin–orbit coupling, which is left out, narrows the least direct gap by 0.12 eV, and may move the onsets by as much."]}, "run_times": {"this_property": ["HSE06 single point (12 atoms, 48 k-points): 50 s on 16 vCPUs (Intel Xeon).", "r²SCAN+rVV10 single point with independent-particle optics (12 atoms, 81 k-points, 169 bands, k·p interpolation between the k-points): 3.7 min on 4 vCPUs (Intel Xeon).", "r²SCAN+rVV10 single point with independent-particle optics (12 atoms, 81 k-points, 1 k-point for the optics, 43 empty bands): 71 s on 4 vCPUs (Intel Xeon).", "Together these used 33 vCPU-minutes."]}}